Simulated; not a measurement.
{"formula": "K2USi6O15", "space_group": "C2/c", "property": "electric field gradients and quadrupole couplings", "method": {"name": "r²SCAN+U (U = 1 eV on uranium)", "program": "dft", "known_error": "In our tests on 74 crystals, none a known magnet or with a U, 83 quadrupole couplings lay typically 10% from the measured ones, but small ones can be far off, and in four salts with nearly degenerate d orbitals Fe's Mössbauer splittings were mostly 1.6 to 3 times too large."}, "notes": ["The gradients are for atoms at rest. Vzz is the tensor's principal value of largest size. A coupling is the size of eQVzz/h, for the isotope's tabulated quadrupole moment Q (Stone, IAEA, INDC(NDS)-0833, 2021). A site's number counts its element's sites in the structure's order.", "Spin–orbit coupling is left out, which can move the gradients at and beside U. In our tests it moved some heavy elements' by next to nothing, and Bi's in Bi₂Se₃ by over half.", "The gradients are those of the magnetic state, whose order, uneven filling of the orbitals or slight distortion can give a site a gradient or an asymmetry that the structure's symmetry forbids. Where it makes a site's atoms differ, the largest is given. An NQR line leaves out the hyperfine field of that order, which would split it.", "The remaining notes are on the crystal's structure and ground state.", "The ground state's moments on uranium are the spins alone, without the orbital moments that spin–orbit coupling brings. The real moments on uranium, and their order, may be quite different, or they may vanish.", "In our tests on UO₂, CeO₂ and CeF₃, the gap in r²SCAN+U was about 1 to 3 eV too narrow (against the measured gaps in Chen and Kaltsoyannis, J. Phys. Chem. C 126, 11426, 2022; Lukens et al., Chemical Science, 2023; and Itoh et al., Journal of Luminescence, 2009).", "With spin–orbit coupling a gap in r²SCAN+U is usually too narrow, so it needn't be nearer the real one than the gap without.", "r²SCAN+U can choose the wrong magnetic order, or give one to a crystal that really has none."], "caution": "The crystal's structure or ground state is in some doubt; see the notes after the results.", "structure": {"cell": {"a": 17.799, "b": 8.706, "c": 11.909, "beta": 132.38}, "sites": [["K", "8f", 0.0777, 0.1785, 0.1544], ["U", "4e", 0, 0.8362, 0.25], ["Si", "8f", 0.0965, 0.4679, 0.4178], ["Si", "8f", 0.1646, 0.2631, 0.6847], ["Si", "8f", 0.226, 0.0321, 0.5735], ["O", "4e", 0, 0.395, 0.25], ["O", "8f", 0.0841, 0.3514, 0.9201], ["O", "8f", 0.0912, 0.1507, 0.6789], ["O", "8f", 0.0956, 0.3743, 0.535], ["O", "8f", 0.1087, 0.0209, 0.421], ["O", "8f", 0.2008, 0.4214, 0.4575], ["O", "8f", 0.2352, 0.371, 0.8341], ["O", "8f", 0.2437, 0.1664, 0.6856]], "relaxed_in": "r²SCAN+U (U = 1 eV on uranium)", "starting_structure": "a guess, made by putting other elements into another crystal's structure, and relaxing or resizing it with learned potentials"}, "values": {"sites": {"K": {"Vzz_1e21_V_per_m2": 1.13, "asymmetry": 0.63, "Vzz_axis": "at 88° to its shortest bond (to O)", "isotope": "39K", "quadrupole_coupling_size_MHz": 1.65, "highest_NQR_line_MHz": 0.875}, "U": {"Vzz_1e21_V_per_m2": null}, "Si1": {"Vzz_1e21_V_per_m2": -2.62, "asymmetry": 0.16}, "Si2": {"Vzz_1e21_V_per_m2": -2.63, "asymmetry": 0.35}, "Si3": {"Vzz_1e21_V_per_m2": -2.43, "asymmetry": 0.19}, "O1": {"Vzz_1e21_V_per_m2": 7.96, "asymmetry": 0.21, "isotope": "17O", "quadrupole_coupling_size_MHz": 4.92, "highest_NQR_line_MHz": 1.46}, "O2": {"Vzz_1e21_V_per_m2": 4.62, "asymmetry": 0.18, "isotope": "17O", "quadrupole_coupling_size_MHz": 2.86, "highest_NQR_line_MHz": 0.852}, "O3": {"Vzz_1e21_V_per_m2": 4.64, "asymmetry": 0.36, "isotope": "17O", "quadrupole_coupling_size_MHz": 2.87, "highest_NQR_line_MHz": 0.841}, "O4": {"Vzz_1e21_V_per_m2": 8.7, "asymmetry": 0.18, "isotope": "17O", "quadrupole_coupling_size_MHz": 5.39, "highest_NQR_line_MHz": 1.61}, "O5": {"Vzz_1e21_V_per_m2": 4.57, "asymmetry": 0.05, "isotope": "17O", "quadrupole_coupling_size_MHz": 2.83, "highest_NQR_line_MHz": 0.849}, "O6": {"Vzz_1e21_V_per_m2": 8.77, "asymmetry": 0.15, "isotope": "17O", "quadrupole_coupling_size_MHz": 5.43, "highest_NQR_line_MHz": 1.62}, "O7": {"Vzz_1e21_V_per_m2": 9.33, "asymmetry": 0.08, "isotope": "17O", "quadrupole_coupling_size_MHz": 5.77, "highest_NQR_line_MHz": 1.73}, "O8": {"Vzz_1e21_V_per_m2": 8.06, "asymmetry": 0.4, "isotope": "17O", "quadrupole_coupling_size_MHz": 4.99, "highest_NQR_line_MHz": 1.45}}}, "ground_state": {"method": "r²SCAN+U", "program": "dft", "energy_above_hull_meV_per_atom": 0, "magnetic_order": "ferromagnetic", "kind_of_order_is_decided_in_this_method": false}, "notes_on_the_results": {"notes": ["In 10²¹ V/m², Vzz comes out as +24.0 (asymmetry 0.12) at U. That isn't given as a value, since the f shell may be partly filled, and this calculation can't be relied on for which of its orbitals are filled.", "The remaining notes are on the crystal's structure and ground state.", "The magnetic order is undecided, since the lowest states are too close to rank with confidence.", "The electrons with a U may settle in several states, and this is the lowest that a search found in this cell.", "The ground state's band edges weren't searched for again with spin–orbit coupling, so its gap with that may be too wide."]}, "run_times": {"this_property": ["r²SCAN+U single point with electric field gradients (48 atoms, 72 k-points, spin-polarised): 2.5 min on 16 vCPUs (Intel Xeon)."]}}